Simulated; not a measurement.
{"formula": "KUO2(CO3)", "space_group": "P6_3/mmc", "property": "magnetic ground state among collinear orders", "method": {"name": "r²SCAN+U (U = 1 eV on uranium)", "program": "dft", "known_error": "On oxides and halides of Ce and uranium we have tested it on only two measured magnets, which are too few to give its error."}, "notes": ["The moments are spins alone, and a site's is that within a sphere whose radius is about 0.4 of its atom's shortest bond.", "A label such as O1 counts that element's sites, in the structure's order.", "The values with spin–orbit coupling rest on a further run, with no atom moved and the spins started along c. All the others leave it out. A small change in an actinide's spin doesn't show that the coupling matters little.", "The moments on uranium are the spins alone, without the orbital moment, which opposes the spin and is usually as large or larger. The real moments on uranium, and their order, may be quite different, or they may vanish.", "In our tests on UO₂, CeO₂ and CeF₃, the gap in r²SCAN+U was about 1 to 3 eV too narrow (against the measured gaps in Chen and Kaltsoyannis, J. Phys. Chem. C 126, 11426, 2022; Lukens et al., Chemical Science, 2023; and Itoh et al., Journal of Luminescence, 2009).", "With spin–orbit coupling a gap in r²SCAN+U is usually too narrow, so it needn't be nearer the real one than the gap without.", "The nearest spins form triangles, whose three spins can't all be opposed. So a non-collinear order, which this search leaves out, may be lower."], "caution": "Some of these results are doubtful; see the notes after them.", "values": {"magnetic_order": "antiferromagnetic", "kind_of_order_is_decided_in_this_method": true, "net_moment_μB_per_formula_unit": 0.0, "site_moments_μB": {"U": [0.73, -0.73], "O1": [0.03, -0.03]}, "with_spin_orbit": {"sizes_of_spin_moments_μB": {"U": 0.68}}, "without_it_on_the_same_k_points": {"sizes_of_spin_moments_μB": {"U": 0.73}}, "list_of_orders": [{"order": "the ground state's order (spins opposed in none of the U–U pairs at 5.10 Å, all at 5.13 Å and half at 5.89 Å)", "energy_meV_per_magnetic_atom": -0.5}, {"order": "spins opposed in none of the U–U pairs at 5.10 Å, all at 5.13 Å and 2/3 at 5.89 Å", "energy_meV_per_magnetic_atom": -0.5}, {"order": "spins opposed in none of the U–U pairs at 5.10 Å, all at 5.13 Å and 1/3 at 5.89 Å", "energy_meV_per_magnetic_atom": -0.5}, {"order": "spins opposed in all of the U–U pairs at 5.10 Å, half at 5.13 Å and half at 5.89 Å", "energy_meV_per_magnetic_atom": -0.4}, {"order": "parallel spins", "energy_meV_per_magnetic_atom": 0}]}, "structure": {"cell": {"a": 5.123, "c": 10.176}, "sites": [["K", "2a", 0, 0, 0], ["U", "2c", "1/3", "2/3", 0.25], ["C", "2d", "1/3", "2/3", 0.75], ["O", "4f", "1/3", "2/3", 0.07], ["O", "6h", 0.8114, 0.6228, 0.25]], "relaxed_in": "r²SCAN+U (U = 1 eV on uranium)", "starting_structure": "a guess, made by putting other elements into another crystal's structure, and relaxing or resizing it with learned potentials"}, "ground_state": {"method": "r²SCAN+U", "program": "dft", "energy_above_hull_meV_per_atom": 7}, "notes_on_the_results": {"notes": ["By their coarse meshes of k-points, the list's energies can be several meV off.", "The lowest orders that were compared lie within 1 meV per magnetic atom of each other, so in this method the crystal would order only below about 10 K, if at all, unless other pairs of spins couple more strongly.", "Spins are opposed in 2/3 of the U–U pairs at 5.12 Å and in half at 5.89 Å.", "This is the lowest state found from ten collinear starts. The list's distances and energies, per U, are from rougher runs with fewer k-points, on the structure relaxed from parallel spins. With the full k-points, and relaxed only where that promised a gain, this state lies 0.5 meV per U below parallel spins. Relaxing this order promised next to no gain, so its structure is the one to which the parallel start relaxed. The list leaves out further states, from −0.4 up.", "An order of the f orbitals strains the crystal by up to 0.4% and shifts atoms by up to 0.01 Å, which is averaged out in the structure that is given.", "The electrons with a U may settle in several states, and this is the lowest that a search found in this cell. The orbitals with a U have less symmetry than the starting structure, and the atoms were free to follow. A run that starts from free atoms' orbitals, with high parallel spins, ends instead in a metal. That lies 74 meV per atom above the lowest state that a search of the orbitals finds, with both on a starting guess that a learned potential had relaxed and DFT hadn't."]}}